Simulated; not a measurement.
{"material": "R-3m PtCoO₂(01-12) on P4/mmm PdHg(101)", "family": "joints between two conductors", "design": {"substrate": "PdHg", "film": "PtCoO2", "fit": 1}, "method": "One abrupt interface between two stoichiometric slabs in vacuum, at 0 K, with the film strained to the substrate. Indices are on the axes of each space group's standard setting. Each crystal was relaxed beforehand in r²SCAN+rVV10 in VASP. The learned potential PET-MAD ranked its faces and endings, and with D3 chose the arrangement, and but for magnetic metals and some other magnets set the film's thinning and inner displacements and each slab's far face, which DFT holds as they are. r²SCAN+rVV10 in our DFT code (PAW, 480 eV, dipole correction) relaxed up to 6 Å on each side of the interface, and the same atoms of each slab alone, for up to three pairs of endings. The values are those of the pair with the highest work of separation less the cost of its two cuts, which is the potential's less what the bare slabs gain in DFT.", "check_against_measurements": {"summary": "The works were compared with published values for 30 pairs. The 6 pairs of solid elements, whose values rest on estimated surface energies, were 0.27 J/m² off (root mean square), but the 24 of a metal on a carbide, nitride or boride, mostly measured as liquid drops and then raised by 28% (the median by which the solid metals' calculated surface energies exceed their liquids' measured surface tensions), were 1.3 J/m² too high on average, and their differences hardly beat predicting none (1.15 against 1.26 J/m²). The work functions of 41 faces, nearly all of elements, were 0.31 eV off, and 0.11 eV too low on average. Works between other compounds, and the distance, are unchecked. About a fifth of the library was added after this comparison: most of its magnets, ordered alloys and semimetals, every crystal of over 24 atoms, and those with Pr, Nd or a noble gas.", "properties": {"work of separation": {"bar": "missed, with an error in a change of 1.18 J/m², against a bar of 0.45 and 1.44 for predicting no change", "least_change_taken_as_resolved": "1.45 J/m²"}, "contact potential": {"bar": "missed, with an error in a change of 0.41 eV, against a bar of 0.30 and 0.82 for predicting no change", "least_change_taken_as_resolved": "0.45 eV"}}}, "warnings": ["Nothing tests how far the two crystals would react in time, or whether this interface could be grown. Other faces, endings or oxygen contents can give very different values."], "substrate": {"formula": "PdHg", "space_group": "P4/mmm", "lattice_lengths_A": [3.03, 3.03, 3.791], "face": "(101)", "cells_in_the_ending": 1, "outer_planes_before_relaxing": "PdHg, PdHg at 2.4 Å", "on_the_relaxed_bare_face": "each element's outermost atom lies at a depth of 0.0 Å for Hg and 0.3 Å for Pd", "bare_work_function_eV": 4.68}, "film": {"formula": "PtCoO2", "space_group": "R-3m", "lattice_lengths_A": [2.815, 2.815, 17.819], "face": "(01-12)", "cells_in_the_ending": 1, "outer_planes_before_relaxing": "O, PtCo at 0.5 Å, O at 1.1 Å, O at 2.4 Å", "on_the_relaxed_bare_face": "each element's outermost atom lies at a depth of 0.0 Å for O, 0.5 Å for Co and 0.6 Å for Pt", "note": "The lattice lengths are the unstrained crystal's, and the bare levels the strained film's.", "bare_work_function_eV": 4.95}, "fit": "5 cells of PtCoO₂(01-12) on 6 of PdHg(101), with [01-1-1] along [010], in 88.2 Å² and 160 atoms; the film is strained by +3.4% and −1.6% in the plane and −0.3% along its normal", "values": {"work_of_separation_J_per_m2": 1.6, "shortest_distance_across_A": 2.17, "contact_potential_eV": 0.27}, "standard_errors": {}, "definitions": {"work_of_separation_J_per_m2": "The energy to part the interface into two relaxed slabs, with the film still strained.", "shortest_distance_across_A": "The shortest distance between an atom of the substrate and one of the film.", "contact_potential_eV": "The film's work function less the substrate's, on the bare faces that join."}, "search": ["the learned potential PET-MAD, with D3's dispersion, relaxed 32 placings, and has a work of separation of 1.67 J/m² for this one", "PdHg ends, before relaxing and in one cell of its face, in PdHg, PdHg at 2.4 Å", "PtCoO₂ ends, before relaxing and in one cell of its face, in O, PtCo at 0.5 Å, O at 1.1 Å, O at 2.4 Å", "PdHg's (101) is (111) on the fcc-like axes that are often used for it"], "other_endings": [], "bonding": "shortest distance across 2.17 Å (O–Pd, the film's atom first); contacts within 1.17 times their covalent radii and 0.7 Å of both atoms' shortest: O–Pd 3.4 per nm² at 2.17–2.40 Å, Co–Hg 3.4 per nm² at 2.64–2.85 Å, Co–Pd 2.3 per nm² at 2.68–2.72 Å, Pt–Pd 4.5 per nm² at 2.72–3.15 Å, Pt–Hg 3.4 per nm² at 2.90–3.08 Å", "structure": {"cell_A": [[6.06, 0.0, 0.0], [0.0, 14.558, 0.0], [0.0, 0.0, 35.84]], "symbols": "Pd Hg Pd Hg Pd Hg Pd Hg Pd Hg Pd Hg Pd Hg Pd Hg Pd Hg Pd Hg Pd Hg Pd Hg Pd Hg Pd Hg Pd Hg Pd Hg Pd Hg Pd Hg Pd Hg Pd Hg Pd Hg Pd Hg Pd Hg Pd Hg Pd Hg Pd Hg Pd Hg Pd Hg Pd Hg Pd Hg O Co Pt O O Co Pt O O Co Pt O O Co Pt O O Co Pt O O Co Pt O O Co Pt O O Co Pt O O Co Pt O O Co Pt O O Co Pt O O Co Pt O O Co Pt O O Co Pt O O Co Pt O O Co Pt O O Co Pt O O Co Pt O O Co Pt O O Co Pt O O Co Pt O O Co Pt O O Co Pt O O Co Pt O O Co Pt O", "substrate_atoms": 60, "positions_from_the_learned_potential_A": [[6.05, 2.02, 7.25], [1.51, 4.41, 6.97], [6.06, 4.0, 9.49], [1.51, 1.54, 9.51], [0.0, 1.07, 11.84], [1.51, 3.5, 11.84], [6.06, 3.04, 14.19], [1.53, 0.63, 14.2], [6.0, 0.33, 16.51], [1.61, 2.77, 16.46], [6.05, 6.87, 7.25], [1.51, 9.27, 6.97], [6.06, 8.85, 9.49], [1.51, 6.39, 9.51], [0.0, 5.92, 11.84], [1.51, 8.35, 11.84], [6.04, 7.9, 14.18], [1.52, 5.49, 14.2], [5.98, 5.11, 16.5], [1.53, 7.64, 16.44], [6.05, 11.72, 7.25], [1.51, 14.12, 6.97], [6.06, 13.7, 9.49], [1.51, 11.24, 9.51], [0.0, 10.78, 11.84], [1.51, 13.2, 11.84], [6.03, 12.79, 14.2], [1.51, 10.35, 14.16], [6.02, 10.01, 16.5], [1.53, 12.44, 16.44], [3.02, 2.02, 7.25], [4.54, 4.41, 6.97], [3.03, 4.0, 9.49], [4.54, 1.54, 9.51], [3.03, 1.07, 11.84], [4.54, 3.5, 11.84], [3.07, 3.06, 14.14], [4.52, 0.65, 14.21], [3.05, 0.24, 16.64], [4.5, 2.76, 16.64], [3.02, 6.87, 7.25], [4.54, 9.27, 6.97], [3.03, 8.85, 9.49], [4.54, 6.39, 9.51], [3.03, 5.92, 11.84], [4.54, 8.35, 11.84], [3.05, 7.91, 14.14], [4.53, 5.5, 14.22], [3.04, 5.24, 16.64], [4.51, 7.66, 16.65], [3.02, 11.72, 7.25], [4.54, 14.12, 6.97], [3.03, 13.7, 9.49], [4.54, 11.24, 9.51], [3.03, 10.78, 11.84], [4.54, 13.2, 11.84], [3.06, 12.76, 14.15], [4.55, 10.35, 14.18], [3.02, 10.01, 16.49], [4.51, 12.41, 16.65], [2.02, 1.28, 28.87], [3.06, 14.38, 28.36], [0.15, 1.28, 28.31], [4.25, 1.28, 27.9], [2.64, 14.38, 26.56], [3.75, 1.28, 26.07], [0.71, 14.38, 26.03], [4.85, 14.38, 25.54], [3.22, 1.28, 24.25], [4.33, 14.38, 23.74], [1.3, 1.28, 23.74], [5.44, 1.28, 23.22], [3.81, 14.39, 21.93], [4.91, 1.28, 21.4], [1.88, 14.39, 21.43], [6.01, 14.39, 20.91], [4.39, 1.29, 19.57], [5.55, 14.39, 19.08], [2.46, 1.28, 19.1], [0.55, 1.26, 18.57], [2.02, 4.19, 28.87], [3.06, 2.73, 28.36], [0.15, 4.19, 28.31], [4.25, 4.19, 27.9], [2.64, 2.73, 26.56], [3.75, 4.19, 26.07], [0.71, 2.73, 26.03], [4.85, 2.74, 25.54], [3.22, 4.19, 24.25], [4.33, 2.74, 23.74], [1.3, 4.19, 23.74], [5.44, 4.19, 23.22], [3.81, 2.74, 21.93], [4.91, 4.19, 21.4], [1.88, 2.73, 21.42], [6.03, 2.73, 20.9], [4.4, 4.18, 19.58], [5.52, 2.73, 19.05], [2.46, 4.19, 19.11], [0.55, 4.2, 18.58], [2.02, 7.1, 28.87], [3.06, 5.64, 28.36], [0.15, 7.1, 28.31], [4.25, 7.1, 27.9], [2.64, 5.65, 26.56], [3.75, 7.1, 26.07], [0.71, 5.65, 26.03], [4.85, 5.65, 25.54], [3.22, 7.1, 24.25], [4.33, 5.65, 23.74], [1.3, 7.1, 23.74], [5.44, 7.1, 23.22], [3.81, 5.64, 21.93], [4.92, 7.1, 21.41], [1.88, 5.64, 21.43], [6.02, 5.64, 20.9], [4.42, 7.1, 19.59], [5.55, 5.64, 19.08], [2.49, 7.08, 19.13], [0.57, 7.1, 18.64], [2.02, 10.01, 28.87], [3.06, 8.55, 28.36], [0.15, 10.02, 28.31], [4.25, 10.01, 27.9], [2.64, 8.56, 26.56], [3.75, 10.01, 26.07], [0.71, 8.56, 26.03], [4.85, 8.56, 25.54], [3.22, 10.01, 24.25], [4.33, 8.56, 23.74], [1.3, 10.02, 23.74], [5.44, 10.01, 23.21], [3.81, 8.56, 21.93], [4.91, 10.01, 21.4], [1.88, 8.56, 21.42], [6.02, 8.56, 20.9], [4.39, 10.01, 19.57], [5.54, 8.56, 19.07], [2.46, 10.02, 19.11], [0.55, 10.01, 18.6], [2.02, 12.92, 28.87], [3.06, 11.47, 28.36], [0.15, 12.93, 28.31], [4.25, 12.92, 27.9], [2.64, 11.47, 26.56], [3.75, 12.93, 26.07], [0.71, 11.47, 26.03], [4.85, 11.47, 25.54], [3.22, 12.93, 24.25], [4.33, 11.47, 23.74], [1.3, 12.93, 23.74], [5.44, 12.93, 23.22], [3.81, 11.47, 21.93], [4.91, 12.93, 21.41], [1.88, 11.47, 21.43], [6.02, 11.47, 20.9], [4.41, 12.93, 19.59], [5.53, 11.47, 19.07], [2.48, 12.94, 19.14], [0.57, 12.93, 18.65]], "relaxed_positions_A": [[6.05, 2.02, 7.25], [1.51, 4.41, 6.97], [6.06, 4.0, 9.49], [1.51, 1.54, 9.51], [0.0, 1.07, 11.84], [1.51, 3.5, 11.84], [6.08, 3.03, 14.18], [1.54, 0.62, 14.2], [6.01, 0.24, 16.47], [1.62, 2.66, 16.49], [6.05, 6.87, 7.25], [1.51, 9.27, 6.97], [6.06, 8.85, 9.49], [1.51, 6.39, 9.51], [0.0, 5.92, 11.84], [1.51, 8.35, 11.84], [6.05, 7.92, 14.18], [1.52, 5.49, 14.19], [6.02, 4.99, 16.48], [1.54, 7.53, 16.45], [6.05, 11.72, 7.25], [1.51, 14.12, 6.97], [6.06, 13.7, 9.49], [1.51, 11.24, 9.51], [0.0, 10.78, 11.84], [1.51, 13.2, 11.84], [6.04, 12.78, 14.19], [1.51, 10.35, 14.17], [6.03, 9.89, 16.52], [1.55, 12.35, 16.45], [3.02, 2.02, 7.25], [4.54, 4.41, 6.97], [3.03, 4.0, 9.49], [4.54, 1.54, 9.51], [3.03, 1.07, 11.84], [4.54, 3.5, 11.84], [3.06, 3.07, 14.14], [4.52, 0.64, 14.21], [3.05, 0.14, 16.63], [4.51, 2.66, 16.6], [3.02, 6.87, 7.25], [4.54, 9.27, 6.97], [3.03, 8.85, 9.49], [4.54, 6.39, 9.51], [3.03, 5.92, 11.84], [4.54, 8.35, 11.84], [3.04, 7.92, 14.13], [4.55, 5.5, 14.21], [3.04, 5.12, 16.59], [4.52, 7.5, 16.63], [3.02, 11.72, 7.25], [4.54, 14.12, 6.97], [3.03, 13.7, 9.49], [4.54, 11.24, 9.51], [3.03, 10.78, 11.84], [4.54, 13.2, 11.84], [3.05, 12.77, 14.15], [4.56, 10.35, 14.19], [3.03, 9.9, 16.48], [4.53, 12.33, 16.63], [1.98, 1.27, 28.88], [3.02, 14.37, 28.38], [0.11, 1.27, 28.32], [4.21, 1.27, 27.92], [2.6, 14.37, 26.58], [3.71, 1.27, 26.09], [0.67, 14.37, 26.04], [4.81, 14.38, 25.55], [3.18, 1.27, 24.27], [4.29, 14.38, 23.75], [1.26, 1.27, 23.75], [5.4, 1.27, 23.23], [3.78, 14.38, 21.94], [4.89, 1.28, 21.4], [1.86, 14.39, 21.44], [6.0, 14.38, 20.91], [4.39, 1.28, 19.58], [5.53, 14.37, 19.08], [2.45, 1.27, 19.11], [0.54, 1.24, 18.57], [1.98, 4.18, 28.88], [3.02, 2.72, 28.38], [0.11, 4.18, 28.32], [4.21, 4.18, 27.92], [2.6, 2.73, 26.58], [3.71, 4.18, 26.09], [0.67, 2.73, 26.04], [4.81, 2.73, 25.55], [3.18, 4.18, 24.27], [4.29, 2.73, 23.75], [1.26, 4.18, 23.75], [5.4, 4.18, 23.23], [3.78, 2.73, 21.94], [4.89, 4.18, 21.4], [1.86, 2.73, 21.43], [6.01, 2.73, 20.9], [4.39, 4.18, 19.58], [5.52, 2.73, 19.04], [2.45, 4.19, 19.12], [0.54, 4.21, 18.58], [1.98, 7.09, 28.88], [3.02, 5.64, 28.38], [0.11, 7.1, 28.32], [4.21, 7.09, 27.92], [2.6, 5.64, 26.58], [3.71, 7.09, 26.09], [0.67, 5.64, 26.04], [4.81, 5.64, 25.55], [3.18, 7.1, 24.27], [4.29, 5.64, 23.75], [1.26, 7.1, 23.75], [5.4, 7.1, 23.24], [3.78, 5.64, 21.94], [4.89, 7.09, 21.41], [1.85, 5.63, 21.44], [6.0, 5.64, 20.91], [4.4, 7.1, 19.61], [5.53, 5.64, 19.07], [2.46, 7.09, 19.16], [0.56, 7.1, 18.65], [1.98, 10.0, 28.88], [3.02, 8.55, 28.38], [0.11, 10.01, 28.32], [4.21, 10.01, 27.92], [2.6, 8.55, 26.58], [3.71, 10.01, 26.09], [0.67, 8.55, 26.04], [4.81, 8.55, 25.55], [3.18, 10.01, 24.27], [4.29, 8.55, 23.75], [1.26, 10.01, 23.75], [5.4, 10.01, 23.23], [3.78, 8.55, 21.94], [4.89, 10.01, 21.41], [1.86, 8.55, 21.44], [6.0, 8.55, 20.91], [4.39, 10.01, 19.59], [5.53, 8.56, 19.08], [2.45, 10.01, 19.13], [0.55, 10.0, 18.6], [1.98, 12.92, 28.88], [3.02, 11.46, 28.38], [0.11, 12.92, 28.32], [4.21, 12.92, 27.92], [2.6, 11.46, 26.58], [3.71, 12.92, 26.09], [0.67, 11.46, 26.04], [4.81, 11.46, 25.55], [3.18, 12.92, 24.27], [4.29, 11.46, 23.75], [1.26, 12.92, 23.75], [5.4, 12.92, 23.24], [3.78, 11.46, 21.94], [4.89, 12.92, 21.41], [1.85, 11.46, 21.44], [6.0, 11.46, 20.91], [4.4, 12.92, 19.6], [5.52, 11.46, 19.07], [2.46, 12.93, 19.16], [0.55, 12.92, 18.65]], "largest_force_eV_per_A": 0.023}, "run_times": ["structure search with the learned potential PET-MAD and D3 (160 atoms): 213 s on 16 vCPUs (AMD EPYC).", "r²SCAN+rVV10 relaxation of a slab in our DFT code, 3 runs (60 to 160 atoms): 152 to 1,186 s each on 16 vCPUs (Intel Xeon).", "r²SCAN+rVV10 single point of a slab in our DFT code, 3 runs (60 to 160 atoms): 90 to 409 s each on 16 vCPUs (Intel Xeon)."]}